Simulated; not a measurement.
{"formula": "K3InC12O12F18", "space_group": "P-3", "property": "elastic stiffness", "method": {"name": "r²SCAN, from the stresses under strains of about 1% with the atoms relaxed, at 0 K", "program": "dft", "known_error": "In our tests of r²SCAN on semiconductors and insulators without moments, the bulk modulus was typically 6% from the measured one (167 crystals), and the shear modulus 4%, mostly too high (57)."}, "notes": ["The constants are the independent ones, in Voigt's notation, with x along a and y in the plane of a and b.", "The first three moduli are a polycrystal's, as Hill's means of Reuss's and Voigt's bounds, and they give the sound speeds and the Debye temperature. The hydrostatic bulk modulus is a single crystal's, in the limit of zero pressure. The minimum conductivity is Cahill's estimate of what vibrations alone would carry in the same solid fully disordered, at high temperature, and isn't the crystal's.", "An elastically stable crystal can still have unstable vibrations.", "The remaining notes are on the crystal's structure and ground state.", "The gap in r²SCAN is typically 20 to 30% too narrow, by our tests."], "caution": "Some of these results are doubtful; see the notes after them.", "structure": {"cell": {"a": 10.027, "c": 7.474}, "sites": [["K", "1a", 0, 0, 0], ["K", "2d", "1/3", "2/3", 0.4319], ["In", "1b", 0, 0, 0.5], ["C", "6g", 0.0506, 0.4019, 0.8092], ["C", "6g", 0.0719, 0.3136, 0.6511], ["O", "6g", 0.0357, 0.1768, 0.6925], ["O", "6g", 0.1153, 0.3805, 0.5078], ["F", "6g", 0.0781, 0.3599, 0.9687], ["F", "6g", 0.0964, 0.6268, 0.1887], ["F", "6g", 0.1421, 0.5544, 0.7929]], "relaxed_in": "r²SCAN", "starting_structure": "a calculated one from the Materials Cloud three-dimensional crystals database, as copied in the data set Massive Atomic Diversity"}, "values": {"bulk_modulus_GPa": 10.4, "shear_modulus_GPa": 5.0, "young_modulus_GPa": 12.9, "poisson_ratio": 0.29, "elastically_stable": true, "elastic_constants_GPa": {"C11": 17.2, "C12": 5.2, "C13": 7.7, "C33": 18.5, "C44": 7.3, "C14": 1.5, "C15": 4.3}, "density_g_per_cm3": 2.32, "hydrostatic_bulk_modulus_GPa": 10.4, "bulk_modulus_bounds_GPa": [10.4, 10.4], "shear_modulus_bounds_GPa": [3.7, 6.3], "universal_anisotropy_index": 3.6, "bulk_over_shear_modulus": 2.1, "young_moduli_along_x_y_z_GPa": [9.1, 9.1, 13.2], "linear_compressibilities_along_x_y_z_per_TPa": [36.5, 36.5, 23.7], "longitudinal_sound_speed_km_per_s": 2.71, "transverse_sound_speed_km_per_s": 1.46, "mean_sound_speed_km_per_s": 1.63, "debye_temperature_K": 201, "minimum_lattice_thermal_conductivity_W_per_m_K": 0.54}, "ground_state": {"method": "r²SCAN", "program": "dft", "energy_above_hull_meV_per_atom": 160, "magnetic_order": "none"}, "notes_on_the_results": {"notes": ["The crystal is so anisotropic that its polycrystal's shear modulus, and what follows from that, is only a rough guide."]}, "run_times": {"this_property": ["r²SCAN relaxation in a fixed cell for the elastic constants, 5 runs (46 atoms, 36 k-points): from 39 s (5 steps) to 2.1 min (7 steps) on 16 vCPUs (Intel Xeon), summing to 7.8 min."]}}